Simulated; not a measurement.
{"formula": "B2O3", "space_group": "C2/m", "property": "spin–orbit splittings at the band edges", "method": {"name": "r²SCAN with spin–orbit coupling", "program": "dft", "known_error": "In our tests on 11 semiconductors with no atom heavier than tellurium, r²SCAN's split-off energies were typically 5% under the measured ones (in Carrier and Wei, arXiv:cond-mat/0403409), while its gaps are usually too narrow, and its spin splittings have had only one test against measurement (Sakano et al., arXiv:1205.3005)."}, "notes": ["The bands, and so the gap, were made self-consistent with spin–orbit coupling, with no atom moved.", "The crystal has an inversion, which with time reversal keeps every level twofold, so no band's spins are split.", "Coordinates of k are in the reciprocal axes of the conventional cell.", "The remaining notes are on the crystal's structure and ground state.", "The gap in r²SCAN+rVV10 is typically 20 to 30% too narrow, by our tests."], "values": {"r²SCAN_gap_without_the_coupling_eV": 5.38, "r²SCAN_gap_with_the_coupling_eV": 5.38, "valence_top_at": "zone-boundary point k = (1, 0, −0.5)", "conduction_bottom_at": "near k = (0, 0.52, 0.5)", "valence_spin_splitting_meV": 0, "valence_spin_splitting_coefficient_α_eV_Å": 0, "conduction_spin_splitting_meV": 0, "conduction_spin_splitting_coefficient_α_eV_Å": 0}, "measured": ["Measured on B2O3 (α, hexagonal, P3121): band gap 9.0 eV.", "Measured on B2O3 (amorphous): optical gap 7.2 eV."], "structure": {"cell": {"a": 10.559, "b": 2.396, "c": 7.39, "beta": 94.79}, "sites": [["B", "4i", 0.1355, 0, 0.3215], ["B", "4i", 0.3367, 0, 0.1619], ["O", "4i", 0.1291, 0, 0.9148], ["O", "4i", 0.2628, 0, 0.3039], ["O", "4i", 0.429, 0, 0.6685]], "relaxed_in": "r²SCAN+rVV10", "starting_structure": "a calculated one from the Alexandria database"}, "ground_state": {"method": "r²SCAN+rVV10", "program": "dft", "energy_above_hull_meV_per_atom": 119, "magnetic_order": "none"}, "notes_on_the_results": {"notes": ["Without the coupling, neither edge is a threefold level that lies clear of the other bands, so no split-off energy is given.", "The remaining notes are on the crystal's structure and ground state.", "The crystal lies 119 meV per atom above another structure of this formula, a measured one (COD 2105403) in space group Cmc2_1, whose strongest bonds, judged by their lengths, form a three-dimensional network."]}, "run_times": {"this_property": ["r²SCAN single point, 2 runs (10 atoms): 7 s (120 k-points) and 12 s (432 k-points) on 4 vCPUs (Intel Xeon).", "r²SCAN single point with band energies, 3 runs (10 atoms, 120 k-points): from 8 s (bands at 15 k-points) to 11 s (bands at 169 k-points) on 4 vCPUs (Intel Xeon), summing to 28 s.", "r²SCAN+SOC single point with band energies (10 atoms, 120 k-points, with a search for the band edges over many further k-points): 12 s on 16 vCPUs (Intel Xeon).", "Together these used 6.3 vCPU-minutes."]}}